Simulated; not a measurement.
{"formula": "VRhPt2", "space_group": "P4/mmm", "property": "optical response and colour of a metal", "method": {"name": "r²SCAN", "program": "dft", "known_error": "In our tests on 21 metals, its reflectance near 633 nm missed the measured one by 4 percentage points in the median, but by 19 to 28 in copper, TiN and AuAl₂, and in an earlier test by 38 in VN."}, "notes": ["The spectrum is that of independent particles, without local fields or spin–orbit coupling. The free electrons' damping isn't calculated, but taken as 0.1 eV. The transitions between bands are smeared by 0.1 eV, and their lifetimes, which would smooth peaks and dips, are left out.", "A reflectance is a flat surface's at normal incidence, and the colour is that of its mirror reflection in daylight. They and ε are means over polarisations. The film is free-standing and has that mean ε, and the sunlight is AM1.5G. The sphere is far smaller than the wavelength, and a value for a range is a mean over photon energy. The dip is the lowest clear local minimum from 390 to 750 nm, and its place is only rough.", "These are the figures of the magnetic order that is given, and can change much with that order. The plasma energy and colour can be far off if the moments are false.", "The lowest plasmon is taken as the first energy at which ε₁ rises through zero with an ε₂ under 2, or under 5 if that zero is sharp.", "The remaining notes are on the crystal's structure and ground state.", "r²SCAN can give a metal moments that are too large, or that the real one lacks, and can choose the wrong order."], "values": {"unscreened_plasma_energy_of_free_electrons_eV": 5.28, "least_unscreened_plasma_energy_over_polarisations_eV": 5.0, "polarisation_of_plasmon_and_onset": "none, as they are those of the mean ε", "lowest_plasmon_eV": null, "interband_onset_eV": null, "reflectance_percent": {"450 nm": 69, "550 nm": 66, "633 nm": 66, "650 nm": 65}, "permittivity_at_633_nm": {"ε1": 0.84, "ε2": 46}, "dip_in_reflectance": {"wavelength_nm": 400, "reflectance_percent": 64}, "interband_ε2": {"0.5 eV": 71, "0.75 eV": 52, "1 eV": 43, "1.25 eV": 45, "1.5 eV": 44, "2 eV": 45, "3 eV": 22, "5 eV": 5.8}, "colour_CIELAB": {"L*": 85, "a*": 0, "b*": -2, "C*": 2}, "sunlight_absorbed_by_an_opaque_piece_percent": 33, "daylight_through_a_10_nm_film_percent": 9, "width_of_hyperbolic_range_eV": 0.0, "absorption_of_a_small_sphere_in_water_um2_per_um3": {"400 to 700 nm": 7.8, "700 to 1350 nm": 3.1}, "mean_interband_ε2_from_800_to_2500_nm": 48}, "structure": {"cell": {"a": 3.829, "c": 3.911}, "sites": [["V", "1a", 0, 0, 0], ["Rh", "1c", 0.5, 0.5, 0], ["Pt", "2e", 0, 0.5, 0.5]], "relaxed_in": "r²SCAN", "starting_structure": "a calculated one from the Alexandria database"}, "ground_state": {"method": "r²SCAN", "program": "dft", "energy_above_hull_meV_per_atom": 0, "magnetic_order": "ferromagnetic"}, "notes_on_the_results": {"notes": ["The free electrons' plasma energy is 5.28 eV (5.4 across c and 5.0 along c). The mean ε₁ first rises through zero at 0.99 eV, but with an ε₂ of 46 that is too damped to count as a plasmon. The mean ε has no plasmon up to 24 eV.", "The mean ε₂ of the transitions between bands is already over 1 at 0.3 eV, the lowest energy that is looked at, so no onset is given.", "At 633 nm, by axis, ε is 2.7 + 42i across c and −2.8 + 54i along c. Depending on the polarisation, it reflects 64% across c and 69% along c, a contrast of 5 points.", "The absorption of a small sphere of it in water has no strong, clear peak between 0.5 and 5 eV, but rises to 76 μm² per μm³ by 5 eV. The sphere's plasmon needs ε₁ near −3.5 and a small ε₂.", "From 1.94 eV to 2.06 eV, ε₁ is negative for one polarisation and positive for another, and that is the widest of several such stretches. But to count as hyperbolic it has to be larger in size than ε₂ in both, and no such range is 0.05 eV wide. Within that stretch it comes nearest at 1.97 eV, where ε is 2.3 + 42i across c and −4.1 + 53i along c."]}, "run_times": {"this_property": ["r²SCAN single point with independent-particle optics (4 atoms, 3,456 k-points, 75 bands, k·p interpolation between the k-points, spin-polarised): 3.4 min on 4 vCPUs (AMD EPYC)."]}}